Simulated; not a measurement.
{"formula": "YBiTeO6", "space_group": "P-31c", "property": "effective masses", "method": {"name": "r²SCAN without spin–orbit coupling or phonons, as the bare bands' conductivity masses, averaged over each edge's carriers at 300 K", "program": "The DFT code and BoltzTraP2 26.3.1", "known_error": "Without spin–orbit coupling, masses in compounds of Tl, Pb, Bi, Po or At can be far off, and in our tests on two lead chalcogenides were about four times the measured ones or more."}, "notes": ["A carrier's mass is the harmonic mean over directions.", "The distance to the next band is the least at one k-point, among the states within 0.1 eV of the edge.", "Spin–orbit coupling on its heavy atoms can change the masses markedly.", "The remaining notes are on the crystal's structure and ground state.", "With spin–orbit coupling a gap in r²SCAN is usually too narrow, so it needn't be nearer the real one than the gap without."], "structure": {"cell": {"a": 5.591, "c": 9.497}, "sites": [["Y", "2c", "1/3", "2/3", 0.25], ["Bi", "2b", 0, 0, 0], ["Te", "2d", "2/3", "1/3", 0.25], ["O", "12i", 0.0435, 0.3811, 0.6365]], "relaxed_in": "r²SCAN", "starting_structure": "a calculated one from the Alexandria database"}, "values": {"electron_mass_mₑ": 0.66, "electron_masses_by_direction_mₑ": {"in the ab plane": 0.63, "along c": 0.75}, "electron_density_of_states_mass_mₑ": 0.77, "effective_density_of_conduction_states_at_300_K_per_cm3": 1.7e+19, "conduction_bottom_at": "Γ", "distance_to_the_next_conduction_band_eV": 1.0, "hole_mass_mₑ": 0.63, "hole_masses_by_direction_mₑ": {"in the ab plane": 0.65, "along c": 0.6}, "hole_density_of_states_mass_mₑ": 0.61, "effective_density_of_valence_states_at_300_K_per_cm3": 1.2e+19, "valence_top_at": "Γ", "distance_to_the_next_valence_band_eV": 0.85}, "ground_state": {"method": "r²SCAN", "program": "dft", "energy_above_hull_meV_per_atom": 94, "magnetic_order": "none"}, "notes_on_the_results": {"notes": ["The remaining notes are on the crystal's structure and ground state.", "Without spin–orbit coupling, a wide gap in r²SCAN of an oxide of Bi is typically within about 10% of the measured edge of absorption."]}, "run_times": {"this_property": ["r²SCAN single point with band energies (18 atoms, 48 k-points, bands at 40 k-points): 17 s on 4 vCPUs (AMD EPYC).", "r²SCAN single point with band energies, 4 runs (18 atoms, 48 k-points): from 8 s (bands at 82 k-points) to 15 s (bands at 320 k-points) on 16 vCPUs (AMD EPYC), summing to 50 s.", "BoltzTraP2, band interpolation and Boltzmann transport (18 atoms, 3 bands, 275 irreducible k-points): 6 s on 4 vCPUs (AMD EPYC).", "Together these used 15 vCPU-minutes."]}}